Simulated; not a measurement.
{"material": "amorphous Y₀.₉La₀.₁O₀.₉₁N₀.₃₉ on monolayer MoS₂", "family": "amorphous insulators on monolayer channels", "design": {"channel": "MoS2", "host": "Y", "guest": "La", "share": 0.1, "nitrogen": 0.3}, "what": "one periodic stack of amorphous Y₀.₉La₀.₁O₀.₉₁N₀.₃₉ and monolayer MoS₂, with two interfaces", "formula": "La5Mo12Y43H8N20O46S24", "method": "A stack is periodic, with one perfect trigonal prismatic sheet of 12 formula units between the two faces of a film of the insulator. The film was melted and quenched alone by the learned potential PET-MAD, with every mass set to 25 u, and four hydrogens on each face, which extra anions balance (two H₂O in an oxide). Restraints kept it within 21 Å, the anions apart, and each hydrogen on an anion near its face. That potential, with D3's dispersion, laid the sheet on the film and set the stack's height. Then r²SCAN+rVV10 relaxed its atoms for up to about eight steps at Γ, and r²SCAN at one other k-point lined up the sheet and the film's middle by the potentials at their atoms. The insulator's edges are medians over 6 cells of the glass alone, which PET-MAD quenched and r²SCAN relaxed. They are from PBE0 with 1/ε∞ of exact exchange, in one snapshot of PET-MAD's zero-point and 300 K vibrations. The sheet is cut from the 2H crystal, as r²SCAN+rVV10 relaxes that. Its edges are the free sheet's in HSE06, each moved as spin–orbit coupling moves r²SCAN's. The code is our DFT code, but for the crystal, the spin–orbit shifts and the glass's ε∞, which are VASP's.", "check_against_measurements": {"summary": "This method failed its check, against 20 barriers for holes by photoemission on MoS₂ and WS₂ of one or more layers. A change of insulator was 1.31 eV off (root mean square), where 0.5 was allowed and predicting no change gives 1.28. The values were 1.0 eV off, and the worst, one each of TiO₂ and ZnO, 2.5 eV. Three changes of channel on silica were 0.95 eV off, against 0.57. Six conduction edges by internal photoemission were from 0.4 eV too low to 1.4 eV too high. These figures are from before hydrogen was tethered to the anions in the melt. The channel's gap, which the barrier for electrons subtracts, is unchecked, as are the density, the permittivity and the bonds.", "properties": {}}, "caveats": ["The barriers rest on the dipoles of the film's faces, which the potential and the assumed amount of hydrogen set, and the standard errors leave that out. The potential feels no long-range field, and nothing keeps a film unpolarised. So a stack's barriers are for the film's middle, between faces whose own can differ by 2 eV. An insulator that is grown on a sheet may meet it quite differently, and its screening of the sheet's gap isn't included.", "A stack has a gap if r²SCAN gives it over 0.3 eV at its one k-point. The others are averaged in, and the mean is unsound if they are the majority.", "By our own rule, a cell is partly crystallised if its cations' strongest Bragg peak is over half a perfect crystal's. Glassy ones have 0.15 to 0.4 of it, and some lie between.", "The hybrid's gaps of these glasses can miss those of real films by about 2 eV either way. Silica's is 9.9 eV against a measured 8.9 (Afanas'ev and Stesmans, 2000).", "The quick quench leaves defects in some films, such as molecules of water, or silicon with under four anions."], "this_stack": {"electron_barrier_ev": null, "hole_barrier_ev": null, "r2scan_gap_at_one_k_point_ev": 0.065}, "mean_of_all_stacks": {"electron_barrier_ev": null, "hole_barrier_ev": null, "percent_with_a_gap": 0.0}, "partly_crystallised": false, "strongest_bragg_peak_of_the_cations": 0.487, "closest_pair_across_without_hydrogen": {"atoms": "S–O", "angstrom": 2.77}, "hydrogens_on_no_anion": 0, "oxygens_with_two_or_more_hydrogens": 0, "quench_ps": 15.0, "structure_from_learned_potential": {"lattice_angstrom": [[11.0, 0.0, 0.0], [-5.5, 9.526, 0.0], [0.0, 0.0, 26.405]], "sites_fractional": [["Mo", 0.1758, 0.6661, 0.0516], ["S", 0.8462, 0.3358, 0.9932], ["S", 0.8435, 0.3341, 0.1117], ["Mo", 0.3435, 0.0009, 0.0515], ["S", 0.0098, 0.6674, 0.9931], ["S", 0.0121, 0.6676, 0.1109], ["Mo", 0.1766, 0.1657, 0.0538], ["S", 0.8443, 0.8347, 0.9934], ["S", 0.844, 0.8347, 0.1116], ["Mo", 0.3443, 0.5006, 0.0525], ["S", 0.0125, 0.1684, 0.9944], ["S", 0.0104, 0.1676, 0.1124], ["Mo", 0.5107, 0.8319, 0.0515], ["S", 0.1759, 0.4995, 0.994], ["S", 0.1787, 0.5032, 0.1113], ["Mo", 0.5115, 0.3363, 0.0526], ["S", 0.1767, 0.0013, 0.9933], ["S", 0.1784, 0.9995, 0.1119], ["Mo", 0.6783, 0.669, 0.0527], ["S", 0.3424, 0.3297, 0.9955], ["S", 0.3447, 0.3351, 0.1123], ["Mo", 0.8458, 0.001, 0.0526], ["S", 0.5114, 0.666, 0.993], ["S", 0.5112, 0.6674, 0.1111], ["Mo", 0.6796, 0.1696, 0.0513], ["S", 0.3431, 0.8332, 0.9932], ["S", 0.3433, 0.8321, 0.1098], ["Mo", 0.845, 0.5011, 0.0527], ["S", 0.5116, 0.1693, 0.9927], ["S", 0.5134, 0.1713, 0.1088], ["Mo", 0.0106, 0.834, 0.0524], ["S", 0.6781, 0.503, 0.9947], ["S", 0.6784, 0.5029, 0.1118], ["Mo", 0.0106, 0.3344, 0.0531], ["S", 0.679, 0.0011, 0.993], ["S", 0.6765, 0.0008, 0.1096], ["N", 0.4086, 0.2337, 0.5685], ["O", 0.6752, 0.5956, 0.3239], ["Y", 0.5423, 0.5625, 0.8626], ["O", 0.0595, 0.7973, 0.5403], ["O", 0.4741, 0.3002, 0.3838], ["O", 0.3347, 0.4397, 0.9035], ["Y", 0.6542, 0.4315, 0.5732], ["O", 0.1997, 0.7567, 0.8486], ["O", 0.2567, 0.716, 0.3809], ["Y", 0.0994, 0.3922, 0.6676], ["O", 0.4995, 0.757, 0.2191], ["O", 0.108, 0.0367, 0.8423], ["Y", 0.5781, 0.792, 0.7797], ["O", 0.7148, 0.7305, 0.8148], ["O", 0.6064, 0.9389, 0.717], ["Y", 0.2204, 0.6025, 0.8024], ["O", 0.4529, 0.031, 0.2057], ["N", 0.1395, 0.1449, 0.4938], ["Y", 0.7024, 0.8637, 0.5581], ["N", 0.3832, 0.4987, 0.4979], ["Y", 0.9103, 0.9252, 0.8013], ["Y", 0.111, 0.0585, 0.7053], ["O", 0.4486, 0.0021, 0.6452], ["N", 0.0903, 0.4545, 0.2503], ["Y", 0.1263, 0.3472, 0.4765], ["O", 0.3337, 0.0452, 0.4725], ["Y", 0.5903, 0.275, 0.8299], ["O", 0.8998, 0.0338, 0.5913], ["O", 0.7317, 0.9519, 0.3684], ["Y", 0.3912, 0.1673, 0.6475], ["Y", 0.7175, 0.4348, 0.3552], ["O", 0.2525, 0.2222, 0.2869], ["La", 0.4386, 0.4724, 0.3377], ["O", 0.7742, 0.0249, 0.8232], ["Y", 0.7725, 0.1487, 0.3247], ["Y", 0.7764, 0.7711, 0.3776], ["O", 0.6165, 0.4104, 0.4931], ["La", 0.422, 0.9746, 0.5504], ["Y", 0.1159, 0.7761, 0.35], ["Y", 0.2862, 0.6629, 0.2372], ["Y", 0.3836, 0.2744, 0.4894], ["O", 0.0411, 0.8559, 0.7517], ["O", 0.7436, 0.8447, 0.4759], ["O", 0.8924, 0.2296, 0.4793], ["Y", 0.4027, 0.8608, 0.8815], ["O", 0.289, 0.0082, 0.3529], ["Y", 0.3293, 0.6763, 0.4576], ["N", 0.0941, 0.5363, 0.4736], ["O", 0.2959, 0.7966, 0.7432], ["O", 0.8593, 0.251, 0.651], ["Y", 0.7252, 0.0282, 0.4483], ["N", 0.4558, 0.037, 0.8283], ["Y", 0.2213, 0.9421, 0.8051], ["Y", 0.6164, 0.6066, 0.4736], ["N", 0.539, 0.7357, 0.6141], ["N", 0.9466, 0.1003, 0.7409], ["O", 0.6857, 0.2557, 0.7542], ["Y", 0.3473, 0.5685, 0.5745], ["O", 0.7013, 0.2206, 0.3981], ["O", 0.0132, 0.8903, 0.3926], ["Y", 0.1216, 0.4738, 0.345], ["Y", 0.4111, 0.7727, 0.671], ["O", 0.8288, 0.8431, 0.6708], ["O", 0.668, 0.4606, 0.8826], ["O", 0.7749, 0.5981, 0.4212], ["Y", 0.6137, 0.9708, 0.2202], ["O", 0.7989, 0.2955, 0.8543], ["Y", 0.9033, 0.2584, 0.7869], ["O", 0.1438, 0.9947, 0.6295], ["O", 0.5429, 0.9897, 0.3006], ["O", 0.5839, 0.4013, 0.6664], ["O", 0.6572, 0.0329, 0.5345], ["Y", 0.0863, 0.6106, 0.5557], ["O", 0.7272, 0.6634, 0.5673], ["Y", 0.4626, 0.0936, 0.4056], ["O", 0.8954, 0.6176, 0.6533], ["O", 0.1036, 0.3549, 0.5712], ["N", 0.328, 0.7423, 0.5364], ["Y", 0.0976, 0.9341, 0.475], ["N", 0.8428, 0.4184, 0.5546], ["Y", 0.0854, 0.6903, 0.7026], ["N", 0.6807, 0.3044, 0.2829], ["Y", 0.8028, 0.0283, 0.6763], ["N", 0.4346, 0.3662, 0.8156], ["N", 0.4303, 0.7032, 0.8424], ["O", 0.2219, 0.8191, 0.271], ["La", 0.1433, 0.1524, 0.3671], ["N", 0.3319, 0.1225, 0.7337], ["O", 0.23, 0.3857, 0.3974], ["La", 0.8464, 0.4275, 0.4638], ["O", 0.1162, 0.3712, 0.819], ["Y", 0.9428, 0.8033, 0.6081], ["Y", 0.4908, 0.0454, 0.7408], ["O", 0.8255, 0.1125, 0.2452], ["Y", 0.636, 0.6457, 0.6639], ["N", 0.0062, 0.2312, 0.3313], ["O", 0.4981, 0.9175, 0.4294], ["O", 0.3455, 0.6093, 0.3094], ["O", 0.5364, 0.6648, 0.3994], ["Y", 0.4853, 0.8123, 0.3532], ["Y", 0.0542, 0.2407, 0.2503], ["N", 0.1934, 0.615, 0.6386], ["Y", 0.1478, 0.1729, 0.5822], ["N", 0.2304, 0.2823, 0.6658], ["Y", 0.4059, 0.3797, 0.731], ["N", 0.4697, 0.6146, 0.7211], ["La", 0.3954, 0.1071, 0.2794], ["O", 0.98, 0.7058, 0.2308], ["Y", 0.8605, 0.2278, 0.564], ["Y", 0.9089, 0.4898, 0.2539], ["Y", 0.2221, 0.2684, 0.85], ["N", 0.9529, 0.5386, 0.3363], ["Y", 0.7954, 0.3932, 0.6883], ["N", 0.0031, 0.4746, 0.7328], ["H", 0.958, 0.7443, 0.2019], ["H", 0.1347, 0.7909, 0.2499], ["H", 0.6583, 0.2683, 0.2462], ["H", 0.4223, 0.0384, 0.1723], ["H", 0.2939, 0.4836, 0.9233], ["H", 0.7554, 0.4978, 0.9006], ["H", 0.7421, 0.0326, 0.8562], ["H", 0.8401, 0.3272, 0.8872]]}, "structure_after_r2scan": {"lattice_angstrom": [[11.0, 0.0, 0.0], [-5.5, 9.526, 0.0], [0.0, 0.0, 26.405]], "sites_fractional": [["Mo", 0.2489, 0.711, 0.0527], ["S", 0.9182, 0.3795, 0.9941], ["S", 0.9148, 0.377, 0.1126], ["Mo", 0.4178, 0.0482, 0.0512], ["S", 0.0827, 0.7109, 0.9936], ["S", 0.0854, 0.7131, 0.1122], ["Mo", 0.2507, 0.2127, 0.0532], ["S", 0.9171, 0.879, 0.9936], ["S", 0.9169, 0.8776, 0.1119], ["Mo", 0.4173, 0.5451, 0.0531], ["S", 0.0834, 0.2125, 0.9945], ["S", 0.083, 0.2113, 0.1128], ["Mo", 0.5838, 0.8761, 0.0511], ["S", 0.2491, 0.5446, 0.9949], ["S", 0.2509, 0.5465, 0.1128], ["Mo", 0.5852, 0.3792, 0.0531], ["S", 0.2488, 0.0465, 0.9931], ["S", 0.2504, 0.0447, 0.1109], ["Mo", 0.7503, 0.7121, 0.0525], ["S", 0.4189, 0.3782, 0.9951], ["S", 0.4181, 0.3788, 0.1125], ["Mo", 0.9165, 0.0443, 0.0531], ["S", 0.5826, 0.7078, 0.9924], ["S", 0.5843, 0.7127, 0.1112], ["Mo", 0.7498, 0.2119, 0.052], ["S", 0.4158, 0.8779, 0.9929], ["S", 0.4185, 0.8805, 0.1092], ["Mo", 0.9186, 0.5457, 0.0537], ["S", 0.5852, 0.2147, 0.9925], ["S", 0.5849, 0.2128, 0.1106], ["Mo", 0.0834, 0.8781, 0.0525], ["S", 0.7531, 0.5461, 0.9948], ["S", 0.751, 0.5462, 0.1124], ["Mo", 0.0831, 0.3788, 0.0539], ["S", 0.7517, 0.0453, 0.993], ["S", 0.7466, 0.0426, 0.111], ["N", 0.3844, 0.2265, 0.5725], ["O", 0.6613, 0.5937, 0.3251], ["Y", 0.5153, 0.5403, 0.8617], ["O", 0.0417, 0.7849, 0.5402], ["O", 0.4637, 0.2813, 0.3667], ["O", 0.3061, 0.4125, 0.906], ["Y", 0.6337, 0.4159, 0.5746], ["O", 0.1747, 0.7395, 0.85], ["O", 0.2378, 0.701, 0.3787], ["Y", 0.0754, 0.3803, 0.6673], ["O", 0.4742, 0.7665, 0.2034], ["O", 0.0869, 0.0218, 0.8433], ["Y", 0.5535, 0.7701, 0.78], ["O", 0.6909, 0.7118, 0.8169], ["O", 0.5834, 0.9208, 0.7186], ["Y", 0.1911, 0.5857, 0.8017], ["O", 0.4489, 0.0651, 0.2044], ["N", 0.1164, 0.1297, 0.4958], ["Y", 0.6851, 0.851, 0.5587], ["N", 0.3629, 0.4828, 0.4983], ["Y", 0.8868, 0.9093, 0.8038], ["Y", 0.0863, 0.0428, 0.7069], ["O", 0.4266, 0.9824, 0.6448], ["N", 0.0778, 0.4447, 0.2479], ["Y", 0.1037, 0.3298, 0.4769], ["O", 0.3159, 0.0369, 0.4734], ["Y", 0.5653, 0.2569, 0.8305], ["O", 0.8786, 0.0259, 0.5922], ["O", 0.7131, 0.9425, 0.3691], ["Y", 0.3652, 0.1425, 0.6483], ["Y", 0.7064, 0.4313, 0.3528], ["O", 0.2247, 0.2076, 0.2852], ["La", 0.4235, 0.4684, 0.3414], ["O", 0.753, 0.01, 0.8271], ["Y", 0.755, 0.1388, 0.3243], ["Y", 0.758, 0.7631, 0.3809], ["O", 0.592, 0.3905, 0.4936], ["La", 0.3987, 0.9497, 0.5501], ["Y", 0.1013, 0.7679, 0.3484], ["Y", 0.273, 0.6525, 0.2361], ["Y", 0.3597, 0.2591, 0.4946], ["O", 0.0163, 0.8412, 0.7533], ["O", 0.7246, 0.8312, 0.4754], ["O", 0.8712, 0.2154, 0.48], ["Y", 0.3782, 0.8404, 0.8809], ["O", 0.2752, 0.9943, 0.3529], ["Y", 0.3093, 0.6547, 0.4549], ["N", 0.0732, 0.522, 0.4732], ["O", 0.272, 0.7813, 0.7444], ["O", 0.8348, 0.2376, 0.6523], ["Y", 0.7037, 0.0155, 0.4491], ["N", 0.4339, 0.019, 0.8295], ["Y", 0.1971, 0.9246, 0.8056], ["Y", 0.5986, 0.5917, 0.4764], ["N", 0.5153, 0.7211, 0.6127], ["N", 0.9205, 0.0819, 0.7437], ["O", 0.6631, 0.238, 0.7559], ["Y", 0.3238, 0.5528, 0.5737], ["O", 0.6829, 0.2092, 0.3978], ["O", 0.9956, 0.8798, 0.3925], ["Y", 0.1065, 0.4661, 0.3427], ["Y", 0.3901, 0.7555, 0.6717], ["O", 0.8064, 0.8315, 0.6684], ["O", 0.6279, 0.4311, 0.8893], ["O", 0.7509, 0.5819, 0.4218], ["Y", 0.5908, 0.9783, 0.2184], ["O", 0.7745, 0.2823, 0.8561], ["Y", 0.8786, 0.2418, 0.7882], ["O", 0.1218, 0.9791, 0.6311], ["O", 0.5272, 0.9786, 0.2985], ["O", 0.5618, 0.3858, 0.6673], ["O", 0.6367, 0.0166, 0.5346], ["Y", 0.0628, 0.5949, 0.5554], ["O", 0.7065, 0.6479, 0.5668], ["Y", 0.4452, 0.0846, 0.4069], ["O", 0.869, 0.6033, 0.6548], ["O", 0.0824, 0.3431, 0.5719], ["N", 0.3031, 0.7217, 0.5332], ["Y", 0.0796, 0.9228, 0.4752], ["N", 0.8228, 0.4058, 0.5548], ["Y", 0.0636, 0.6769, 0.7023], ["N", 0.6737, 0.2999, 0.2802], ["Y", 0.7799, 0.0151, 0.6777], ["N", 0.4119, 0.3496, 0.8138], ["N", 0.4024, 0.679, 0.8429], ["O", 0.1959, 0.7959, 0.2673], ["La", 0.1191, 0.1403, 0.3658], ["N", 0.3084, 0.104, 0.7347], ["O", 0.2111, 0.377, 0.3977], ["La", 0.8247, 0.4118, 0.4637], ["O", 0.0904, 0.3577, 0.8213], ["Y", 0.9238, 0.788, 0.6081], ["Y", 0.4683, 0.0266, 0.7425], ["O", 0.8057, 0.1013, 0.2432], ["Y", 0.6173, 0.6315, 0.6623], ["N", 0.9868, 0.2232, 0.3299], ["O", 0.4767, 0.9065, 0.4293], ["O", 0.3406, 0.6085, 0.3064], ["O", 0.5139, 0.6546, 0.4015], ["Y", 0.4686, 0.8067, 0.3532], ["Y", 0.0348, 0.2275, 0.2497], ["N", 0.1694, 0.6038, 0.6388], ["Y", 0.1244, 0.16, 0.5849], ["N", 0.2024, 0.266, 0.6678], ["Y", 0.3853, 0.365, 0.7285], ["N", 0.4532, 0.6006, 0.7198], ["La", 0.3925, 0.1263, 0.2843], ["O", 0.9504, 0.6862, 0.2218], ["Y", 0.8384, 0.2135, 0.565], ["Y", 0.8973, 0.4824, 0.2524], ["Y", 0.1973, 0.2513, 0.847], ["N", 0.941, 0.5315, 0.3339], ["Y", 0.772, 0.3786, 0.6906], ["N", 0.9822, 0.4622, 0.7339], ["H", 0.9066, 0.7331, 0.2061], ["H", 0.1146, 0.7775, 0.2454], ["H", 0.6501, 0.2695, 0.2429], ["H", 0.3751, 0.0211, 0.1797], ["H", 0.269, 0.4755, 0.9077], ["H", 0.719, 0.4687, 0.9045], ["H", 0.7175, 0.0214, 0.859], ["H", 0.8246, 0.3238, 0.8869]]}, "definitions": "The barrier for holes is the channel's valence edge less the insulator's, and that for electrons is the insulator's conduction edge less the channel's. By our own rule, the glass's valence edge passes over one filled level for every 20 anions, which in oxides usually puts it 0.2 to 0.7 eV under the highest, and with nitrogen can put it further. Its conduction edge passes over up to as many empty levels that are spread over fewer than ten atoms.", "notes_on_the_results": {"why_null": "Most of this design's stacks have no gap, so charge can cross their interfaces and pin the line-up. The mean barriers are left null, as are those of each stack with no gap."}, "run_times": ["r²SCAN and HSE06 on the channel in our DFT code, 2 runs (3 to 12 atoms): 8 to 30 s each on 16 vCPUs (AMD EPYC, Intel Xeon).", "melt, quench and vibrations of the glass with PET-MAD, 6 runs (99 atoms): 1,767 to 1,987 s each on 4 vCPUs (AMD EPYC).", "r²SCAN relaxation of the glass in our DFT code, 6 runs (99 atoms): 132 to 660 s each on 16 vCPUs (AMD EPYC, Intel Xeon).", "levels of the glass in our DFT code, once with HSE06 and twice with dielectric-dependent PBE0, 6 runs (99 atoms): 228 to 455 s each on 16 vCPUs (AMD EPYC).", "melt and quench of the film with PET-MAD, 16 runs (122 atoms): 691 to 2,136 s each on 4 vCPUs (AMD EPYC, Intel Xeon).", "relaxation of the sheet on the film with PET-MAD and D3, 16 runs (158 atoms): 229 to 1,014 s each on 4 vCPUs (AMD EPYC, Intel Xeon).", "r²SCAN+rVV10 relaxation of the stack in our DFT code, 16 runs (158 atoms): 66 to 253 s each on 16 vCPUs (AMD EPYC, Intel Xeon)."]}